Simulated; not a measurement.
{"formula": "Zn8TeSe7", "space_group": "F-43m", "property": "point defect", "of": {"defect": "F on Se's site", "site": ["Se", "24g", 0.5005, 0.25, 0.25]}, "method": {"name": "r²SCAN supercell at one k-point, searched from several starting structures in PBEsol, corrected for its size, and set against HSE06's band edges, with the energies of the states that are stable or nearly so from a larger supercell of 128 atoms", "program": "VASP 6.6.1, with our DFT code for the band edges and the permittivity, and pydefect 0.10.1 for the correction", "known_error": "Twenty donors' levels were 0.15 eV from measured ones on average, but the seven deeper than 0.1 eV were 0.4 off and the worst 1.4; formation energies were 0.5 eV off for Schottky and Frenkel pairs, nearly all in halides, and a like calculation of neutral oxygen vacancies was 0.8 eV off; those tests had no larger supercell."}, "notes": ["Only the nearest neighbours are listed, so longer bonds may be left out. An element's sites are numbered in the order in which the structure lists them.", "The remaining notes are on the crystal's structure and ground state.", "The gap in r²SCAN is typically 20 to 30% too narrow, by our tests.", "With spin–orbit coupling a gap in r²SCAN is usually too narrow, so it needn't be nearer the real one than the gap without."], "values": {"host_band_gap_eV": 2.12, "stable_charges": [1, -1], "transition_levels": [{"charges": "+1/-1", "above_valence_band_eV": 1.67, "below_conduction_band_eV": 0.45}], "formation_energy_with_fermi_level_at_valence_band_top_eV": {"+1": -0.14, "-1": 3.21}, "formation_energy_with_fermi_level_in_mid_gap_eV": 0.92, "growth_for_these_energies": {"favours_the_defect": "most", "chemical_potentials_from_elements_at_0_K_eV": {"F": -3.89, "Se": -1.7}, "in_equilibrium_with": ["the phases into which the crystal would decompose, in its place", "elemental Zn", "solid ZnTe from the Materials Project", "solid ZnF₂ from the Materials Project"]}}, "structure": {"cell": {"a": 11.449}, "sites": [["Zn", "16e", 0.1299, 0.1299, 0.1299], ["Zn", "16e", 0.6247, 0.6247, 0.6247], ["Te", "4a", 0, 0, 0], ["Se", "4b", 0.5, 0.5, 0.5], ["Se", "24g", 0.5005, 0.25, 0.25]], "relaxed_in": "r²SCAN", "starting_structure": "an ordered model of a disordered alloy, made by putting other elements into a structure from the Materials Project or the Crystallography Open Database and relaxing it with the learned potential PET-OMat"}, "ground_state": {"method": "r²SCAN", "program": "our DFT code", "energy_above_hull_meV_per_atom": 13, "magnetic_order": "none"}, "notes_on_the_results": {"notes": ["Charges from +1 to −1 were calculated, in a supercell of 64 atoms whose images lie 11.4 Å apart. There, at one mean-value k-point, away from Γ, VASP relaxed 18 defect structures with PBEsol, and then, with r²SCAN, the best at each charge that the defect held. A relaxation stops, often at its first step in the second functional, once it is predicted to gain under 4 meV more in the first or 8 meV in the second, and that gain is counted. One that runs out of steps may have up to 50 meV left. The size correction (after Kumagai and Oba) uses a static permittivity of 9.7. Each of two sites of Se had its own search through the charges. The numbers here are for the site Se2, on which the defect costs least in r²SCAN, to within 0.05 eV, at a charge of −1.", "Aligned by the mean electrostatic potential, HSE06's valence-band top lies 0.31 eV below r²SCAN's, and its conduction-band bottom 0.21 eV above r²SCAN's, whose gap is 1.60 eV with the supercell's settings. These values leave out spin–orbit coupling, which narrows the ground state's gap by 0.16 eV. Unless it is said below, a deep level stays put while those edges move, so its depth changes by that edge's shift.", "With r²SCAN, VASP also relaxed the states that are stable or nearly so in a larger supercell, of 128 atoms whose images lie 16.2 Å apart, and corrected them likewise. That changed their energies by −0.02 eV at +1, −0.07 eV at 0 and −0.09 eV at −1. The results include those changes, while the structures and any other state's energy are the first cell's. Counting from the valence-band top, the first cell alone gave (+1/−1) at 1.71 eV.", "The level (+1/−1) takes more than one electron at once (negative U), and there the charge 0 lies 0.43 eV higher by a hydrogen-like estimate.", "At a charge of +1, it has 2 Zn at 1.99 Å, where Se had 4 Zn at 2.45 to 2.48 Å, and lies 0.8 Å off the site. At a charge of −1, it has 2 Zn at 2.01 Å, where Se had 4 Zn at 2.45 to 2.48 Å, and lies 1.2 Å off the site, and 2 Zn atoms have moved 0.7 to 0.8 Å towards the defect's site.", "These energies put the crystal 13 meV per atom above its competing phases of other formulas, which is within the functional's error, so it is taken as level with them, which narrows the chemical potentials' range or fixes them.", "The levels on the other site are only for information, and are from r²SCAN's energies in the first supercell, counted from HSE06's valence-band top. On Se1 it costs 0.29 eV more in mid-gap, and has (+1/−1) at 1.72 eV.", "F₂ is taken as no richer than at 1000 K and 1 bar, and all else is at 0 K. With the Fermi level less than 0.14 eV above the valence-band top its energy is below zero, so it would form until it had pushed the Fermi level back."]}, "run_times": {"this_property": ["Our DFT code, r²SCAN single point (16 atoms, 3×3×3 k-mesh): 9 s on 4 vCPUs (Intel Xeon 6975P-C).", "Our DFT code, HSE06 single point with band energies (16 atoms, 3×3×3 k-mesh, bands at 1 k-point): 46 s on 16 vCPUs (AMD EPYC).", "Our DFT code, r²SCAN single point with band energies (16 atoms, 4×4×4 k-mesh, bands at 4 k-points): 11 s on 4 vCPUs (AMD EPYC).", "Our DFT code, r²SCAN DFPT Γ-point phonons, permittivity and Born charges with their ground state (16 atoms, 4×4×4 k-mesh, 4×4×4 k-mesh for the density and further k-points of its own for the field's response): 81 s on 16 vCPUs (AMD EPYC).", "pydefect, finite-size charge corrections, 18 runs: 2 to 3 s each on 4 vCPUs (AMD EPYC), summing to 39 s.", "Its runs, timed or not, include those on the perfect crystal, and any on an element, but not those behind its hull of competing phases."]}}